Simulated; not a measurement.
{"material": "amorphous P₁₅Se₅₅Te₃₀", "family": "selector and phase-change alloys", "design": {"base": "Se", "second": "P", "second_percent": 15, "third": "Te", "third_percent": 30, "fourth": null, "fourth_percent": 0}, "nominal_atomic_percent": {"P": 15.0, "Se": 55.0, "Te": 30.0}, "method": "One cell of this glass, which learned potentials quenched from the melt and DFT then relaxed. One cell's values scatter about the glass's. The melts were cooled under a load, which was chosen to bring six trial glasses near their measured densities. So fast a quench leaves more disorder than a real glass has, and the composition may really crystallise or unmix. VASP then calculated the cells in r²SCAN+rVV10 at one k-point, without spin. A cell counts as relaxed if no force is over 0.15 eV/Å. A learned potential proposes how the ions follow a strain or a field, and directions in which it slides are pinned. That can leave one cell's modulus a fifth too high. The moduli are Voigt's averages, an upper bound. Neighbours are counted within 0.4 Å of the sum of their covalent radii but not across four-membered rings, and their means are over the atoms. The mean bond length averages each kind of bond's median. The formation energy is from the elements' crystals and molecules, whose runs had their own cutoff and k-meshes, with no correction. The electrons' responses are plain r²SCAN's. The spectrum is of independent electrons on a finer mesh, with the empty bands raised by HSE06's shift. Tauc's line is fitted where α is 100,000 to 400,000 per cm. The index is at 1550 nm, from that spectrum alone. The index leaves out the defects' absorption, below the Tauc gap or under 0.25 eV in r²SCAN. A nearly gapless cell's index can be a fifth from the others'.", "check_against_measurements": {"summary": "Against measurements on chalcogenide films and glasses, this method's mean error, and its root-mean-square error in a change, were: density 3% low and 4% (32 cases, and 1 with no value); Young's modulus 14% low and 20% (32 cases); index 7% high and 11% (18 cases); dielectric constant κ 4% high and 24% (8 cases, and 2 with no value); Tauc gap 22% low and 29% (27 cases). Over amorphous materials of all sorts, they were 1% high and 2% for 50 bond lengths, and 1% high and 13% for 53 coordination numbers. Between like materials the Tauc gap did no better than predicting no change. There were too few cases to judge dielectric constant κ. No formation energy or thermal conductivity was compared.", "properties": {"density": {"bar": "met", "least_change_taken_as_resolved": "10%"}, "Young's modulus": {"bar": "missed, with an error in a change of 20%, against a bar of 13% and 44% for predicting no change", "least_change_taken_as_resolved": "22%"}, "refractive index": {"bar": "missed, with an error in a change of 11%, against a bar of 3.5% and 22% for predicting no change", "least_change_taken_as_resolved": "13%"}, "mean bond length": {"bar": "missed, with an error in a change of 2.7% among films, against a bar of 2% and 22% for predicting no change", "least_change_taken_as_resolved": "4%"}, "mean coordination number": {"bar": "missed, with an error in a change of 13% (15% among films), against a bar of 10% and 69% for predicting no change", "least_change_taken_as_resolved": "17%"}}, "failed": {"Tauc gap, between like materials": "an error in a change of 29%, against a bar of 9% and 24% for predicting no change"}}, "atoms_in_the_cell": {"P": 16, "Se": 57, "Te": 31}, "density_g_per_cm3": 4.539, "youngs_modulus_gpa": 17.236, "mean_coordination": 2.288, "mean_bond_length_angstrom": 2.474, "formation_energy_ev_per_atom": 0.063, "refractive_index": 3.46, "tauc_gap_ev": 1.002, "bulk_modulus_gpa": 12.481, "shear_modulus_gpa": 6.787, "hse06_gap_between_levels_at_gamma_ev": 0.302, "failures": ["It gave no response to a field. Its gap in r²SCAN is under 0.25 eV, which is too narrow for a finite field."], "structure_from_the_learned_potential": {"cubic_cell_side_angstrom": 14.825, "positions_angstrom": {"P": [[10.073, 14.453, 8.041], [14.136, 10.473, 11.869], [6.476, 9.465, 10.73], [13.048, 12.62, 2.369], [12.852, 5.233, 2.869], [9.937, 7.099, 5.666], [13.892, 1.229, 2.272], [14.316, 11.374, 5.234], [7.642, 3.46, 7.622], [12.468, 6.618, 8.175], [2.505, 11.109, 5.687], [4.311, 13.609, 0.859], [8.167, 11.825, 8.986], [8.772, 12.59, 5.734], [2.093, 0.808, 2.18], [12.377, 10.632, 14.516]], "Se": [[4.666, 11.173, 5.088], [5.054, 9.79, 9.15], [7.564, 8.866, 0.73], [11.568, 4.686, 7.275], [8.776, 2.491, 9.3], [4.979, 13.885, 11.742], [14.093, 0.761, 12.153], [5.657, 5.535, 5.314], [0.796, 12.192, 12.015], [9.158, 8.812, 4.442], [7.974, 2.834, 4.042], [14.612, 6.551, 8.23], [5.389, 0.939, 8.481], [1.21, 11.592, 3.776], [8.491, 10.722, 6.949], [12.291, 14.656, 3.144], [4.604, 6.658, 11.575], [14.457, 5.183, 4.555], [14.467, 10.482, 0.396], [6.126, 5.831, 2.955], [3.557, 14.138, 3.001], [12.414, 7.425, 3.226], [9.122, 2.606, 6.069], [7.205, 3.423, 14.711], [5.755, 11.922, 1.167], [3.049, 2.448, 1.166], [8.692, 11.978, 3.595], [7.31, 14.073, 6.231], [8.588, 5.404, 8.448], [6.844, 7.259, 11.088], [12.462, 11.055, 3.963], [11.322, 3.78, 3.202], [9.812, 1.754, 12.458], [11.508, 7.053, 10.13], [3.699, 6.408, 9.416], [2.679, 12.898, 14.484], [2.427, 4.788, 6.694], [13.915, 10.299, 9.597], [7.444, 14.348, 14.093], [14.15, 13.008, 6.581], [8.643, 9.855, 10.064], [14.595, 9.241, 6.146], [11.526, 8.332, 7.007], [10.872, 13.329, 6.175], [6.096, 10.618, 12.56], [13.78, 4.956, 0.861], [2.104, 8.875, 5.763], [10.18, 12.765, 9.613], [0.609, 7.605, 13.052], [9.15, 0.077, 0.857], [4.089, 3.784, 5.405], [11.247, 12.082, 1.028], [0.413, 14.773, 0.87], [3.607, 5.753, 14.795], [8.055, 7.146, 6.957], [12.312, 11.73, 12.491], [0.754, 1.315, 3.91]], "Te": [[1.41, 1.094, 7.461], [1.428, 7.953, 2.557], [9.806, 5.658, 13.243], [5.076, 9.039, 3.645], [11.406, 2.926, 14.111], [2.479, 5.423, 2.234], [11.18, 8.181, 13.887], [14.213, 7.689, 0.527], [2.087, 13.515, 8.829], [2.872, 11.053, 10.796], [3.841, 10.142, 1.452], [8.633, 9.794, 13.447], [4.165, 3.147, 11.934], [8.093, 14.528, 3.109], [13.54, 3.468, 6.186], [6.858, 0.421, 10.517], [12.042, 1.019, 8.754], [1.786, 5.312, 13.01], [13.673, 14.053, 10.15], [8.671, 5.066, 2.936], [12.041, 4.945, 11.632], [5.571, 1.03, 0.203], [4.65, 13.449, 7.728], [12.335, 0.24, 13.935], [7.02, 6.308, 0.011], [7.792, 3.327, 12.25], [0.868, 2.655, 9.635], [10.162, 8.155, 1.975], [1.232, 8.957, 9.67], [3.421, 3.837, 9.095], [3.008, 0.693, 11.389]]}}, "structure_relaxed_by_dft": {"cubic_cell_side_angstrom": 14.851, "positions_angstrom": {"P": [[10.096, 14.496, 8.003], [14.147, 10.493, 11.894], [6.461, 9.502, 10.774], [13.097, 12.564, 2.403], [12.825, 5.094, 2.876], [9.916, 7.111, 5.705], [13.928, 1.095, 2.145], [14.367, 11.288, 5.283], [7.412, 3.558, 7.632], [12.475, 6.531, 8.177], [2.549, 11.163, 5.774], [4.536, 13.701, 0.826], [8.093, 11.857, 8.938], [8.849, 12.501, 5.852], [2.155, 0.735, 2.023], [12.434, 10.704, 14.567]], "Se": [[4.684, 11.204, 5.093], [5.04, 9.812, 9.193], [7.662, 9.068, 0.816], [11.506, 4.64, 7.25], [8.668, 2.479, 9.155], [5.019, 13.87, 11.617], [14.054, 0.824, 12.29], [5.592, 5.688, 5.349], [0.81, 12.176, 12.181], [9.231, 8.835, 4.436], [7.666, 2.906, 4.0], [14.598, 6.445, 8.293], [5.28, 0.895, 8.324], [1.22, 11.621, 3.848], [8.643, 10.617, 7.053], [12.472, 14.57, 3.288], [4.545, 6.694, 11.515], [14.435, 5.009, 4.547], [14.478, 10.465, 0.467], [6.15, 6.02, 2.954], [3.659, 14.148, 2.927], [12.409, 7.28, 3.324], [8.763, 2.594, 6.064], [7.213, 3.647, 14.667], [5.937, 11.956, 1.039], [3.074, 2.285, 0.872], [8.384, 12.054, 3.726], [7.488, 13.954, 6.727], [8.508, 5.42, 8.441], [6.793, 7.268, 11.139], [12.517, 10.986, 3.982], [11.319, 3.604, 3.039], [9.824, 2.178, 12.06], [11.465, 7.065, 10.114], [3.702, 6.332, 9.329], [2.86, 13.076, 14.469], [2.389, 4.71, 6.663], [13.971, 10.425, 9.62], [7.892, 14.52, 14.354], [14.196, 12.857, 6.689], [8.622, 9.906, 10.147], [14.677, 9.172, 6.219], [11.562, 8.279, 7.034], [10.953, 13.277, 6.21], [6.069, 10.64, 12.623], [13.821, 4.925, 0.88], [2.18, 8.937, 5.861], [10.04, 12.891, 9.655], [0.486, 7.527, 13.155], [9.36, 0.249, 1.304], [3.97, 3.981, 5.162], [11.233, 12.056, 1.082], [0.477, 14.546, 0.876], [3.626, 5.736, 14.534], [8.045, 7.259, 7.007], [12.4, 11.862, 12.606], [0.853, 1.472, 3.683]], "Te": [[1.312, 0.939, 7.344], [1.612, 7.972, 2.399], [9.952, 5.779, 13.389], [5.089, 9.086, 3.589], [11.196, 2.724, 14.188], [2.667, 5.484, 2.032], [11.283, 8.454, 13.904], [14.165, 7.614, 0.651], [2.088, 13.413, 8.839], [2.887, 11.105, 10.892], [3.989, 10.161, 1.327], [8.615, 9.912, 13.436], [4.087, 3.002, 11.939], [8.08, 14.666, 3.405], [13.482, 3.376, 6.238], [6.75, 0.59, 10.424], [12.08, 0.983, 8.831], [1.627, 5.252, 12.978], [13.821, 14.171, 10.246], [8.594, 5.071, 3.015], [11.989, 5.032, 11.644], [5.817, 1.045, 0.13], [4.65, 13.348, 7.726], [12.234, 0.165, 14.001], [7.041, 6.546, 0.093], [7.847, 3.782, 12.258], [1.028, 2.528, 9.502], [10.261, 8.182, 1.991], [1.232, 9.039, 9.821], [3.551, 3.758, 9.032], [2.935, 0.539, 11.534]]}}, "run_times": ["melt and quench on a learned NEP in LAMMPS, and an anneal on PET-MAD-S 1.6, 6 runs (96 to 104 atoms): 1,000 to 1,314 s each on 4 vCPUs (AMD EPYC).", "r²SCAN+rVV10 relaxation in VASP, 6 runs (96 to 104 atoms): 714 to 2,616 s each on 16 vCPUs (AMD EPYC, Intel Xeon).", "r²SCAN response to a field in VASP, 2 runs (96 to 104 atoms): 1,118 to 1,354 s each on 16 vCPUs (Intel Xeon).", "r²SCAN+rVV10 force constants in VASP, 2 runs (96 to 104 atoms): 474 to 719 s each on 16 vCPUs (AMD EPYC, Intel Xeon).", "r²SCAN+rVV10 elastic constants in VASP, 6 runs (96 to 104 atoms): 947 to 1,743 s each on 16 vCPUs (AMD EPYC, Intel Xeon).", "HSE06 levels in VASP, 4 runs (96 to 104 atoms): 136 to 290 s each on 16 vCPUs (AMD EPYC, Intel Xeon).", "r²SCAN optical spectrum in VASP, 4 runs (96 to 104 atoms): 475 to 970 s each on 16 vCPUs (AMD EPYC, Intel Xeon).", "r²SCAN response to a field in VASP, with no result, 2 runs: 74 to 125 s each on 16 vCPUs (AMD EPYC, Intel Xeon)."]}